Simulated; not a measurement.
{"series": "on bare Pt(111): a precursor of Mo dissociates at its bond to Cl", "what_changes": "the rest of the precursor", "about": "These values are gathered from the members' own records, and the series may have further members that aren't given here. A pair of members is compared in the methods that have both. The methods disagree on it if two put it in opposite orders, each by more than any stated margin, and it's otherwise too close to tell if one is within that margin. Signs are counted likewise. A percentage is null where the mean size is within the margin. Agreement between methods doesn't show that they're right.", "quantities": [{"quantity": "the barrier from the lowest earlier minimum on the surface to the saddle, in eV", "methods_and_checks": ["Plane-wave PAW DFT on slabs in the DFT code, with no zero-point terms. A learned potential proposed the structures, r²SCAN+rVV10 converged them, and any other method is a single point on those. This sort of step missed our check against measurements. Against 10 barriers from the gas to the dissociation of H₂, CH₄ and NH₃ on elemental metals, derived from experiments, r²SCAN+rVV10 was off by 0.34 eV on average (55% of their mean size), and too low in 9. Of 24 differences over 0.3 eV between those cases, r²SCAN+rVV10 had the right sign in 24, and was off by 0.26 eV (35%) on average. Most of the references are for a rigid face, where ours relaxes. That of H₂ on Ru is on the way in from the gas, where ours is a later saddle. No precursor was checked. RPBE has no dispersion term, so can put a state that dispersion binds, as it does a large adsorbed molecule, far too high. The methods' agreement is therefore also counted without it."], "members": [{"member": "MoCl₅", "note": "Its own record lists a doubt.", "r²SCAN+rVV10": 0.18, "rev-vdW-DF2": 0.16, "RPBE": 0.07}, {"member": "MoOCl₄", "note": "Only a later part of the step has a saddle."}, {"member": "MoO₂Cl₂", "note": "Its own record lists a doubt. Its path starts with one bond already parted, for which no saddle was located. Its saddle is very loose, or another motion's.", "r²SCAN+rVV10": 0.08, "rev-vdW-DF2": 0.07, "RPBE": 0.12}], "agreement": {"margin": 0.03, "all methods but RPBE": {"on_each_member's_sign": {"agree": 2, "disagree": 0}, "on_each_pair's_order": {"agree": 1, "disagree": 0}}, "all methods": {"on_each_member's_sign": {"agree": 2, "disagree": 0}, "on_each_pair's_order": {"agree": 0, "disagree": 1}}, "rev-vdW-DF2 against r²SCAN+rVV10": {"on_each_member's_sign": {"agree": 2, "disagree": 0}, "on_each_pair's_order": {"agree": 1, "disagree": 0}, "mean_difference": -0.015, "mean_absolute_difference_as_percent_of_the_mean_size": 11.5, "mean_absolute_difference_in_changes_between_members_as_percent_of_their_mean_size": 10.0}, "RPBE against r²SCAN+rVV10": {"on_each_member's_sign": {"agree": 2, "disagree": 0}, "on_each_pair's_order": {"agree": 0, "disagree": 1}, "mean_difference": -0.035, "mean_absolute_difference_as_percent_of_the_mean_size": 57.7, "mean_absolute_difference_in_changes_between_members_as_percent_of_their_mean_size": 150.0}}}, {"quantity": "the largest rise on the whole way from the reactants to the products, any desorption included, in eV", "methods_and_checks": ["Plane-wave PAW DFT on slabs in the DFT code, with no zero-point terms. A learned potential proposed the structures, r²SCAN+rVV10 converged them, and any other method is a single point on those. This sort of step missed our check against measurements. Against 10 barriers from the gas to the dissociation of H₂, CH₄ and NH₃ on elemental metals, derived from experiments, r²SCAN+rVV10 was off by 0.34 eV on average (55% of their mean size), and too low in 9. Of 24 differences over 0.3 eV between those cases, r²SCAN+rVV10 had the right sign in 24, and was off by 0.26 eV (35%) on average. Most of the references are for a rigid face, where ours relaxes. That of H₂ on Ru is on the way in from the gas, where ours is a later saddle. No precursor was checked. RPBE has no dispersion term, so can put a state that dispersion binds, as it does a large adsorbed molecule, far too high. The methods' agreement is therefore also counted without it."], "members": [{"member": "MoCl₅", "note": "Its own record lists a doubt.", "r²SCAN+rVV10": 0.18, "rev-vdW-DF2": 0.16, "RPBE": 0.07}, {"member": "MoOCl₄", "note": "Only a later part of the step has a saddle."}, {"member": "MoO₂Cl₂", "note": "Its own record lists a doubt. Its path starts with one bond already parted, for which no saddle was located. Its saddle is very loose, or another motion's.", "r²SCAN+rVV10": 0.08, "rev-vdW-DF2": 0.07, "RPBE": 0.58}], "agreement": {"margin": 0.03, "all methods but RPBE": {"on_each_member's_sign": {"agree": 2, "disagree": 0}, "on_each_pair's_order": {"agree": 1, "disagree": 0}}, "all methods": {"on_each_member's_sign": {"agree": 2, "disagree": 0}, "on_each_pair's_order": {"agree": 0, "disagree": 1}}, "rev-vdW-DF2 against r²SCAN+rVV10": {"on_each_member's_sign": {"agree": 2, "disagree": 0}, "on_each_pair's_order": {"agree": 1, "disagree": 0}, "mean_difference": -0.015, "mean_absolute_difference_as_percent_of_the_mean_size": 11.5, "mean_absolute_difference_in_changes_between_members_as_percent_of_their_mean_size": 10.0}, "RPBE against r²SCAN+rVV10": {"on_each_member's_sign": {"agree": 2, "disagree": 0}, "on_each_pair's_order": {"agree": 0, "disagree": 1}, "mean_difference": 0.195, "mean_absolute_difference_as_percent_of_the_mean_size": 234.6, "mean_absolute_difference_in_changes_between_members_as_percent_of_their_mean_size": 610.0}}}, {"quantity": "the saddle's energy from the gas, in eV", "methods_and_checks": ["Plane-wave PAW DFT on slabs in the DFT code, with no zero-point terms. A learned potential proposed the structures, r²SCAN+rVV10 converged them, and any other method is a single point on those. This sort of step missed our check against measurements. Against 10 barriers from the gas to the dissociation of H₂, CH₄ and NH₃ on elemental metals, derived from experiments, r²SCAN+rVV10 was off by 0.34 eV on average (55% of their mean size), and too low in 9. Of 24 differences over 0.3 eV between those cases, r²SCAN+rVV10 had the right sign in 24, and was off by 0.26 eV (35%) on average. Most of the references are for a rigid face, where ours relaxes. That of H₂ on Ru is on the way in from the gas, where ours is a later saddle. No precursor was checked. RPBE has no dispersion term, so can put a state that dispersion binds, as it does a large adsorbed molecule, far too high. The methods' agreement is therefore also counted without it."], "members": [{"member": "MoCl₅", "note": "Its own record lists a doubt.", "r²SCAN+rVV10": -3.11, "rev-vdW-DF2": -2.36, "RPBE": -0.34}, {"member": "MoOCl₄", "note": "Only a later part of the step has a saddle."}, {"member": "MoO₂Cl₂", "note": "Its own record lists a doubt. Its path starts with one bond already parted, for which no saddle was located. Its saddle is very loose, or another motion's.", "r²SCAN+rVV10": -1.61, "rev-vdW-DF2": -1.06, "RPBE": 0.57}], "agreement": {"margin": 0.03, "all methods but RPBE": {"on_each_member's_sign": {"agree": 2, "disagree": 0}, "on_each_pair's_order": {"agree": 1, "disagree": 0}}, "all methods": {"on_each_member's_sign": {"agree": 1, "disagree": 1}, "on_each_pair's_order": {"agree": 1, "disagree": 0}}, "rev-vdW-DF2 against r²SCAN+rVV10": {"on_each_member's_sign": {"agree": 2, "disagree": 0}, "on_each_pair's_order": {"agree": 1, "disagree": 0}, "mean_difference": 0.65, "mean_absolute_difference_as_percent_of_the_mean_size": 27.5, "mean_absolute_difference_in_changes_between_members_as_percent_of_their_mean_size": 13.3}, "RPBE against r²SCAN+rVV10": {"on_each_member's_sign": {"agree": 1, "disagree": 1}, "on_each_pair's_order": {"agree": 1, "disagree": 0}, "mean_difference": 2.48, "mean_absolute_difference_as_percent_of_the_mean_size": 104.9, "mean_absolute_difference_in_changes_between_members_as_percent_of_their_mean_size": 39.3}}}, {"quantity": "the adsorption energy, in eV", "methods_and_checks": ["Plane-wave PAW DFT on slabs in the DFT code, with no zero-point terms. A learned potential proposed the structures, r²SCAN+rVV10 converged them, and any other method is a single point on those. This sort of step missed our check against measurements. Against 10 barriers from the gas to the dissociation of H₂, CH₄ and NH₃ on elemental metals, derived from experiments, r²SCAN+rVV10 was off by 0.34 eV on average (55% of their mean size), and too low in 9. Of 24 differences over 0.3 eV between those cases, r²SCAN+rVV10 had the right sign in 24, and was off by 0.26 eV (35%) on average. Most of the references are for a rigid face, where ours relaxes. That of H₂ on Ru is on the way in from the gas, where ours is a later saddle. No precursor was checked. RPBE has no dispersion term, so can put a state that dispersion binds, as it does a large adsorbed molecule, far too high. The methods' agreement is therefore also counted without it."], "members": [{"member": "MoCl₅", "note": "Its own record lists a doubt.", "r²SCAN+rVV10": -3.28, "rev-vdW-DF2": -2.52, "RPBE": -0.42}, {"member": "MoOCl₄", "note": "Its own record lists a doubt. Its path starts with one bond already parted, for which no saddle was located. Its barrier is out of a deeper well, in which a bond has already changed.", "r²SCAN+rVV10": -2.57, "rev-vdW-DF2": -1.79, "RPBE": 0.22}], "agreement": {"margin": 0.03, "all methods but RPBE": {"on_each_member's_sign": {"agree": 2, "disagree": 0}, "on_each_pair's_order": {"agree": 1, "disagree": 0}}, "all methods": {"on_each_member's_sign": {"agree": 1, "disagree": 1}, "on_each_pair's_order": {"agree": 1, "disagree": 0}}, "rev-vdW-DF2 against r²SCAN+rVV10": {"on_each_member's_sign": {"agree": 2, "disagree": 0}, "on_each_pair's_order": {"agree": 1, "disagree": 0}, "mean_difference": 0.77, "mean_absolute_difference_as_percent_of_the_mean_size": 26.3, "mean_absolute_difference_in_changes_between_members_as_percent_of_their_mean_size": 2.8}, "RPBE against r²SCAN+rVV10": {"on_each_member's_sign": {"agree": 1, "disagree": 1}, "on_each_pair's_order": {"agree": 1, "disagree": 0}, "mean_difference": 2.83, "mean_absolute_difference_as_percent_of_the_mean_size": 96.6, "mean_absolute_difference_in_changes_between_members_as_percent_of_their_mean_size": 9.9}}}, {"quantity": "the reaction energy, in eV", "methods_and_checks": ["Plane-wave PAW DFT on slabs in the DFT code, with no zero-point terms. A learned potential proposed the structures, r²SCAN+rVV10 converged them, and any other method is a single point on those. This sort of step missed our check against measurements. Against 10 barriers from the gas to the dissociation of H₂, CH₄ and NH₃ on elemental metals, derived from experiments, r²SCAN+rVV10 was off by 0.34 eV on average (55% of their mean size), and too low in 9. Of 24 differences over 0.3 eV between those cases, r²SCAN+rVV10 had the right sign in 24, and was off by 0.26 eV (35%) on average. Most of the references are for a rigid face, where ours relaxes. That of H₂ on Ru is on the way in from the gas, where ours is a later saddle. No precursor was checked. RPBE has no dispersion term, so can put a state that dispersion binds, as it does a large adsorbed molecule, far too high. The methods' agreement is therefore also counted without it."], "members": [{"member": "MoCl₅", "note": "Its own record lists a doubt.", "r²SCAN+rVV10": -3.42, "rev-vdW-DF2": -2.58, "RPBE": -0.41}, {"member": "MoOCl₄", "note": "Its own record lists a doubt. Its barrier is out of a deeper well, in which a bond has already changed.", "r²SCAN+rVV10": -2.96, "rev-vdW-DF2": -2.17, "RPBE": -0.34}, {"member": "MoO₂Cl₂", "note": "Its own record lists a doubt.", "r²SCAN+rVV10": -1.92, "rev-vdW-DF2": -1.35, "RPBE": 0.2}], "agreement": {"margin": 0.03, "all methods but RPBE": {"on_each_member's_sign": {"agree": 3, "disagree": 0}, "on_each_pair's_order": {"agree": 3, "disagree": 0}}, "all methods": {"on_each_member's_sign": {"agree": 2, "disagree": 1}, "on_each_pair's_order": {"agree": 3, "disagree": 0}}, "rev-vdW-DF2 against r²SCAN+rVV10": {"on_each_member's_sign": {"agree": 3, "disagree": 0}, "on_each_pair's_order": {"agree": 3, "disagree": 0}, "mean_difference": 0.733, "mean_absolute_difference_as_percent_of_the_mean_size": 26.5, "mean_absolute_difference_in_changes_between_members_as_percent_of_their_mean_size": 18.0}, "RPBE against r²SCAN+rVV10": {"on_each_member's_sign": {"agree": 2, "disagree": 1}, "on_each_pair's_order": {"agree": 3, "disagree": 0}, "mean_difference": 2.58, "mean_absolute_difference_as_percent_of_the_mean_size": 93.4, "mean_absolute_difference_in_changes_between_members_as_percent_of_their_mean_size": 59.3}}}]}